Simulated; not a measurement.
{"formula": "BAs", "crystal": "BAs", "space_group": "F-43m", "property": "how much a point defect lowers the lattice thermal conductivity", "of": {"defect": "Ta on B's site", "site": "4a (0, 0, 0)", "charge": 1, "unpaired_electrons": 1, "masses_amu": {"Ta": 180.9, "B": 10.8}, "1e20_per_cm3_as_percent_of_the_atoms": 0.14}, "method": {"programs": "VASP 6.6.1, with our own scripts for the relaxations and force constants", "steps": ["The defect's spin and starting structure were taken from a separate search of ours in VASP, among several structures. By that search's energies in r²SCAN, set against HSE06's band edges, this is its stable charge for Fermi levels from 0.2 to 0.77 eV above the valence-band top, in a gap of 1.83 eV.", "The aim was to relax it in r²SCAN in supercells of 64 and 216 sites, and in HSE06 and PBEsol in 64, in a uniform background charge, and to take its force constants from moving the nearby atoms by ±0.02 Å, for its scattering of phonons. The runs have a cutoff of 420 eV and one k-point, away from Γ, but for r²SCAN's relaxation in the small supercell, which has 4 symmetric ones."], "sites_in_the_supercells": {"small": 64, "large": 216}}, "no_result": "Its force constants in r²SCAN, in the small supercell, leave one distortion unstable, but relaxing along that gained under 1 meV. So either its well is too flat for these force constants to resolve, or the single k-point has softened it, and no harmonic scattering rates can be given.", "structure": {"host": {"cell_in_Å": {"r²SCAN": {"a": 4.787}, "HSE06": {"a": 4.768}, "PBEsol": {"a": 4.778}}, "sites_in_r²SCAN": [["B", "4a", 0.0, 0.0, 0.0], ["As", "4c", 0.25, 0.25, 0.25]], "starting_structure": "a measured one from the Crystallography Open Database"}}, "notes": ["VASP prints its BRMIX warning once in a charged cell's first, rough run, since that starts from neutral atoms' density. That one is harmless."], "run_times": ["r²SCAN relaxation in VASP, 2 runs (64 atoms): 543 to 728 s each on 32 vCPUs (AMD EPYC).", "r²SCAN relaxation in VASP, 2 runs (64 atoms): 64 to 104 s each on 16 vCPUs (AMD EPYC, Intel Xeon).", "r²SCAN force constants in VASP, 2 runs (64 atoms): 872 to 1,575 s each on 16 vCPUs (AMD EPYC).", "the change in the force constants, and the supercell's stability: 1 s on 4 vCPUs (Intel Xeon)."]}